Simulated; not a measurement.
{"fragment": "CH", "formula": "CH", "covered_by": "Si*, 21 in the cell, or 16.9 a nm²", "face": "tetragonal MoSi₂(112)", "about": "Part of a network of reactions for the thermal atomic layer deposition of MoSi2 on itself. The slab was cut from the crystal at rev-vdW-DF2's lattice (a = 3.215, c = 7.867 Å), and is 8.3 Å thick, with its lowest 57% of atoms held and Si outermost. In rev-vdW-DF2 it had the lowest surface energy of 19 endings of 9 low-index faces that aren't polar, each in its smallest cell, at chemical potentials midway between those of the film's equilibria with its two neighbouring solids. In rev-vdW-DF2's tests of this slab with Cl, CO and an adatom, a finer k-mesh than the energies' moved an energy of adsorption by up to 0.02 eV (1.8%), a wider cell (where the site was the same) by 0.03 eV (2.3%), and more held layers by 0.09 eV (7.4%), where the percentages are of those energies' mean size. Its outer atoms shift off their symmetric places, in patterns that lie within 0.02 eV a cell of one another. The film is taken to be this form of the crystal, though it may grow in another, or be amorphous.", "method": "Plane-wave PAW DFT in our DFT code. rev-vdW-DF2 made the structures and vibrations, from starts that learned potentials proposed, and r²SCAN+rVV10, optB88-vdW and RPBE are single points on those structures. optB88-vdW is close kin to rev-vdW-DF2, so their agreement shows little. RPBE has no dispersion, so it binds large fragments too weakly, to the slab and to each other. A star marks what is adsorbed. Energies are electronic, with no zero-point energy unless they say so. PET-MAD ran with D3 dispersion. The slab is Mo24Si60, with its lowest 48 atoms held, in a cell of 1.24 nm² by 27.5 Å, with a dipole correction. Its k-mesh is 2×2 shifted for structures and 3×3 for energies, which are extrapolated from a Gaussian smearing of 0.2 eV. Each energy had a search for lower electronic states. rev-vdW-DF2's also tested for a magnet, and the other methods have spin only where it found one. In a bond or a structure the slab's atoms are marked (s) and the layer's (l), and z is from the slab's highest atom under the layer alone. Atoms count as bonded within 1.22 times the sum of their covalent radii plus 0.1 Å, and hollows of different stacking aren't told apart. Wavenumbers are with the slab held still, so by the reduced mass the stretch of a bond to one of its atoms is too low, by up to about half where that atom is much the lighter. The layer is held still too, so the stretch of a heavy atom's bond to one of its light atoms can be several times too low. The layer serves as the surface. Its atoms stay near their places in the lowest arrangement found in which all touch the slab, and none of the slab's moves by over about 1.8 Å. Each energy is taken against that layer alone. Whatever the equation names is added to the whole layer. Whether such a layer would form, or last at a process's temperature, isn't tested here.", "the_layer_alone_in_rev-vdW-DF2": {"copies_by_their_bonds": {"Si to 1 Si": 10, "Si to 1 Mo and 2 Si": 5, "Si to 1 Mo and 3 Si": 2, "no bond to the slab": 2, "Si to 1 Mo and 1 Si": 1, "Si to 1 Mo and 4 Si": 1}, "contacts_of_bonding_length_between_copies": {"Si–Si": 33}, "it_rebuilds_the_face": "It moves atoms of the slab by up to about 1.6 Å."}, "known_errors": ["Against 9 binding energies of H, O and small molecules on Ru, Rh and Ir, derived from measurements, the mean absolute error was 0.33 eV (29% of the mean size) in rev-vdW-DF2, 0.49 (43%) in r²SCAN+rVV10, 0.33 (29%) in optB88-vdW and 0.29 (25%) in RPBE. In rev-vdW-DF2, all of them were too strong. RPBE's error is mostly that of NH₃ and two alkanes, which it binds too weakly or not at all. In rev-vdW-DF2, 7 differences between them of over 0.2 eV (0.61 on average) were 25% off, and 100% had the right sign. So rev-vdW-DF2 missed our pass mark (0.2 eV and 25%, with differences under 50% off and 85% right in sign). Trends between faces are barely tested. No measured case had a halogen, a precursor or a large ligand, or was on Mo or a compound.", "That check is of clean faces. Among spectators only two values were checked, water's binding among O on Ru and CO's barrier to burning among O on Rh (with 0.44 of a layer, against the measured 0.5), and the mean absolute error was 0.18 eV (20% of the mean size) in rev-vdW-DF2, 0.33 (37%) in r²SCAN+rVV10, 0.18 (21%) in optB88-vdW and 0.27 (30%) in RPBE. These are too few for a pass.", "A lower arrangement may exist. A fragment that is no step's reactant has seldom had such a start.", "Of 161 random states and tops on covered faces, a search twice as long from another seed found one lower by over 0.1 eV for 29 (18%), by 1.12 eV at most, and only a higher one for 25. It found one for 1 of the 2 that had none.", "In 14 random cases with no spin in the narrower cells, VASP's r²SCAN+rVV10 gave the saddles' heights over their two ends within 0.008 eV of this program's on average (1.0% of their mean size), and 0.04 eV at worst."], "search": "The learned potential PET-MAD relaxed 32 starts, and then 16 changes to the lowest. Another learned potential relaxed the lowest again, with more starts. DFT relaxed 4 of the proposed structures.", "reaction": "CH4(g) → CH* + 1.5 H2(g)", "its_energy_eV": {"covered": {"rev-vdW-DF2": 0.91, "r²SCAN+rVV10": 0.96, "optB88-vdW": 0.86, "RPBE": 1.29, "range": "0.43 eV, 43% of their mean size (0.10 eV without RPBE)", "signs": "agree"}, "clean": {"rev-vdW-DF2": 0.8, "r²SCAN+rVV10": 0.85, "optB88-vdW": 0.78, "RPBE": 1.18}}, "rise_from_the_clean_face_eV": {"rev-vdW-DF2": 0.11, "r²SCAN+rVV10": 0.11, "optB88-vdW": 0.07, "RPBE": 0.12, "range": "0.05 eV, 49% of their mean size (0.04 eV without RPBE)", "signs": "agree"}, "in_rev-vdW-DF2": {"bonded": "C to 3 Si", "bonded_on_the_clean_face": "C to 1 Mo and 2 Si", "bonds_to_the_slab_Å": {"C1–Si(l)": [1.89, 1.94, 1.94]}, "own_bonds_Å": {"C1–H2": 1.1}, "bader_charge_e": -1.89, "bader_charges_e": {"C1": -1.93, "H2": 0.04}, "work_function_eV": {"the_layer_alone": 4.59, "with_it": 4.55}, "wavenumbers_cm-1": "468 526 584 841 876 2980", "structure_Å": "C1 0.00 0.00 1.95; H2 0.57 0.06 2.89; Si(l) 0.70 -0.94 0.40; Si(l) -0.27 1.66 0.99; Si(l) -1.70 -0.82 1.89"}, "doubts": ["Some of these results are doubtful; see the notes after them."], "notes_on_the_results": {"doubts": ["CH* moves distant atoms of the slab or the layer by up to 0.55 Å, so its energy may include a change of the face itself.", "CH* on the clean face moves distant atoms of the slab by up to 0.46 Å, so its energy may include a change of the face itself."]}, "run_times": ["a search for a fragment's layers with the learned potential PET-MAD (113 atoms): 2,237 s on 16 vCPUs (AMD EPYC).", "anneals by molecular dynamics, and relaxations with a learned potential, and not DFT (105 atoms): 147 s on one shared H100.", "relaxations with a learned potential, and not DFT, 2 runs (105 to 107 atoms): 1 to 10 s each on one shared H100.", "rev-vdW-DF2 relaxation of a slab in our DFT code, 9 runs (105 to 107 atoms): 83 to 261 s each on 16 vCPUs (AMD EPYC, Intel Xeon).", "rev-vdW-DF2 single point on a slab in our DFT code, with a search for lower electronic states, 6 runs (105 to 107 atoms): 18 to 532 s each on 16 vCPUs (AMD EPYC, Intel Xeon).", "a search for a fragment's poses with the learned potential PET-MAD (107 atoms): 230 s on 16 vCPUs (Intel Xeon).", "r²SCAN+rVV10 single point on a slab in our DFT code, with a search for lower electronic states, 3 runs (105 to 107 atoms): 132 to 304 s each on 16 vCPUs (AMD EPYC, Intel Xeon).", "optB88-vdW single point on a slab in our DFT code, with a search for lower electronic states, 3 runs (105 to 107 atoms): 37 to 157 s each on 16 vCPUs (AMD EPYC, Intel Xeon).", "RPBE single point on a slab in our DFT code, with a search for lower electronic states, 3 runs (105 to 107 atoms): 45 to 85 s each on 16 vCPUs (Intel Xeon).", "rev-vdW-DF2 force constants of an adsorbate by finite differences in our DFT code (107 atoms): 284 s on 16 vCPUs (Intel Xeon)."]}